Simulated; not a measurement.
{"formula": "Na2HPO3·5H2O", "space_group": "Pmn2_1", "property": "lattice thermal conductivity", "of": {"temperature_K": 300}, "method": {"name": "the phonons' Boltzmann equation with three-phonon, four-phonon and isotope scattering, and wave-like tunnelling between branches, on forces from r²SCAN+rVV10", "program": "The DFT code, phono3py 4.13 and FourPhonon 1.3, with our own scripts for the force constants", "known_error": "In our tests near 300 K, some in PBEsol, crystals that were too anharmonic for this method or had imaginary modes came out at 0.3 to 4 times the measured value."}, "notes": ["An element's sites are numbered in the order in which the structure lists them.", "Wavevectors q are in the reciprocal axes of the conventional cell.", "The remaining notes are on the crystal's structure and ground state.", "The gap in r²SCAN+rVV10 is typically 20 to 30% too narrow, by our tests."], "caution": "Some of these results are doubtful; see the notes after them.", "structure": {"cell": {"a": 7.061, "b": 6.401, "c": 8.981}, "sites": [["Na", "2a", 0, 0.0076, 0], ["Na", "2a", 0, 0.963, 0.424], ["H", "2a", 0, 0.3972, 0.4972], ["H", "4b", 0.1113, 0.6841, 0.1935], ["H", "4b", 0.1673, 0.9453, 0.7569], ["H", "4b", 0.2169, 0.3454, 0.8977], ["H", "4b", 0.208, 0.7137, 0.7969], ["H", "4b", 0.2517, 0.3651, 0.0683], ["P", "2a", 0, 0.3527, 0.6512], ["O", "2a", 0, 0.1162, 0.6669], ["O", "2a", 0, 0.776, 0.192], ["O", "4b", 0.1796, 0.4557, 0.7141], ["O", "4b", 0.2304, 0.8565, 0.8307], ["O", "4b", 0.2371, 0.2631, 0.9882]], "relaxed_in": "r²SCAN+rVV10", "starting_structure": "a measured one from the Crystallography Open Database"}, "values": {"conductivity_W_per_m_K": null}, "ground_state": {"method": "r²SCAN+rVV10", "program": "dft", "energy_above_hull_meV_per_atom": 10, "magnetic_order": "none"}, "notes_on_the_results": {"notes": ["The conductivity isn't settled, since the calculation gives its phonons a mean width of 11.6% of their frequencies, which is too wide for the method, whose limit is 8%. That width may be the method's error, since the crystal has stiff bonds, with phonons up to 3592 cm⁻¹, and where such bonds swing, as in a molecular ion, this method can overstate four-phonon scattering. Without four-phonon scattering, whose calculated rates are unsure once they are so high, the mean width would be 3.7%. The fitted force constants give no imaginary phonon.", "Much of the heat would pass by tunnelling between modes, which this method overestimates in a crystal of weakly bound layers, chains or molecules. The solution itself came to 1.75 W/(m K), as a mean over directions. That and the figures below may be far off, and count as no values. In our tests, crystals that were too anharmonic mostly came out at 0.4 to 0.9 times their measured conductivities, but CuI at 4 times. The force constants were fitted to the forces in 70 randomly displaced supercells, with Born charges found by perturbation theory with r²SCAN.", "By direction, the solution came to 1.87 W/(m K) along a, 1.66 along b and 1.71 along c. The lowest isn't settled, since much of it is tunnelling between modes, which this method overestimates across weakly bound layers or chains.", "The heat capacity is 2.32 MJ/(m³ K). In displacements as large as classical thermal motion's, the cubic forces are 20% of the harmonic ones. The strongest bonds set that figure, which says little of a loosely held atom. Over all the modes, most of which carry little heat, the phonons' widths are on average 11.6% of their frequencies, and would be 3.7% without four-phonon scattering. Four-phonon collisions make 28% of the scattering of those that carry the heat.", "Half of the heat is carried by phonons below 50 cm⁻¹, and nine tenths below 126, in a spectrum that reaches 3592 and whose widest gap runs from 2406 to 3375. Half is carried by free paths of over 11 nm, in modes that hold 0.68% of the heat capacity. Half is carried by phonons that are faster than 2.4 km/s, and half by those that live longer than 4.0 ps. These medians follow whichever modes still carry the heat, so more scattering can raise them.", "By frequency, 35% of the heat is carried below 40 cm⁻¹, and from there, in steps of 20 cm⁻¹, the shares are 30, 15, 4, 4, 3, 2 and 2%, with 5% above 180. By branch, counted from the lowest at each wavevector, the first 6 carry 23, 25, 20, 10, 3 and 2%, and the other 126 together 17%.", "These are the 8 modes with the largest shares of the heat on this mesh of 125 wavevectors, each with its number of equivalent wavevectors, its frequency, speed and lifetime, and their joint share: branch 3 at q = (1/5, 0, 1/5), ×4, 58 cm⁻¹, 4.6 km/s, 4.4 ps, 5.3%; branch 3 at q = (0, 0, 1/5), ×2, 37 cm⁻¹, 4.8 km/s, 8.5 ps, 5.1%; branch 3 at q = (1/5, 0, 0), ×2, 50 cm⁻¹, 4.9 km/s, 4.6 ps, 4.1%; branch 2 at q = (1/5, 0, 0), ×2, 24 cm⁻¹, 2.7 km/s, 13 ps, 3.4%; branch 2 at q = (1/5, 1/5, 1/5), ×8, 45 cm⁻¹, 2.6 km/s, 4.4 ps, 3.4%; branch 4 at q = (0, 1/5, 0), ×2, 61 cm⁻¹, 5.4 km/s, 2.7 ps, 3.2%; branch 2 at q = (1/5, 1/5, 0), ×4, 41 cm⁻¹, 2.7 km/s, 6.9 ps, 3.2%; branch 2 at q = (0, 1/5, 1/5), ×4, 34 cm⁻¹, 2.6 km/s, 6.7 ps, 2.9%. The modes nearest Γ also stand for the longer waves that the mesh misses, so their shares, and those of the lowest frequencies, depend on the mesh. The four-phonon rates are sampled at random, so the lifetime and share of a mode that is scattered mostly that way can be far off.", "It would be 23% higher without four-phonon scattering, the same with one isotope of each element, and the same by relaxation times. Tunnelling between modes gives 50% of it, or 0.88 W/(m K), which is left out of the shares of the heat above. Our own correction for the longest sound waves, which phono3py's mesh samples poorly, gives 10% of the conductivity. In grains of 100 nm, whose walls scatter every phonon, it is 1.63 W/(m K), or 93% as much. That includes 0.88 W/(m K) of tunnelling, which was calculated again with the walls' scattering added to the modes' widths. Of the heat in those grains, tunnelling aside, half is carried below 52 cm⁻¹ and nine tenths below 138, and the lowest three branches carry 64%. Tunnelling isn't calculated again for the mean values without four-phonon scattering and with one isotope of each element, but is held at 0.88 W/(m K).", "By the fitted force constants, the lowest optical mode at Γ is 53 cm⁻¹, moving the atoms mostly along a, with 64% of its kinetic energy on O (22% on O4 and 20% on O5) and 26% on Na (14% on Na1 and 12% on Na2); and the lowest mode of the waves that double the cell, at q = (0, 0, 1/2), is 36 cm⁻¹, moving the atoms mostly along a, with 60% of its kinetic energy on O (17% on O5 and 16% on O4), 23% on Na (12% on Na1 and 11% on Na2) and 12% on P. Under 40 cm⁻¹ the fit can be off by tens of cm⁻¹, and can hide a weak instability. A mode can be low because its atoms are heavy, so these shares needn't show which atom is held most loosely.", "At 300 K its phonons are strongly damped. Heat then also shifts their frequencies, which is left out, and can change the value by a third or more. The widths and the four-phonon share may be too high, and the conductivity too low, since the crystal has stiff bonds, with phonons up to 3592 cm⁻¹, and where such bonds swing, as in a molecular ion, this method can overstate four-phonon scattering. Hydrogen's zero-point motion is large, and its effect on the force constants is left out. In our test, r²SCAN gave LiH 1.5 times its measured conductivity, and NaH 3 times a pressed pellet's.", "A separate calculation of its harmonic spectrum, by frozen waves, found no imaginary mode at its own wavevectors.", "The remaining notes are on the crystal's structure and ground state.", "Its volume ends 5% smaller than in the measured structure from which it began. The calculation leaves out thermal and zero-point expansion."]}, "run_times": {"this_property": ["Drawing of randomly displaced supercells: 6 s on 4 vCPUs (AMD EPYC).", "r²SCAN+rVV10 single point, 74 runs: from 5 s (132 atoms, 4 k-points) to 63 s (220 atoms, 6 k-points) on 16 vCPUs, summing to 25 min.", "r²SCAN DFPT permittivity and Born charges with their ground state (44 atoms, 24 k-points, further k-points of its own for the field's response): 19 s on 16 vCPUs (AMD EPYC).", "phono3py and FourPhonon, phonon Boltzmann transport with three-phonon scattering and randomly sampled four-phonon processes, after a fit of force constants to given forces (44 atoms, 125 three-phonon q-points): 19 min on 16 vCPUs (AMD EPYC).", "Together these used 12 vCPU-hours."]}}